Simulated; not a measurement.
{"formula": "CaPbHgO4", "space_group": "P2/m", "property": "effective masses", "method": {"name": "r²SCAN without spin–orbit coupling or phonons, as the bare bands' conductivity masses, averaged over each edge's carriers at 300 K", "program": "The DFT code and BoltzTraP2 26.3.1"}, "notes": ["A carrier's mass is the harmonic mean over directions.", "The distance to the next band is the least at one k-point, among the states within 0.1 eV of the edge.", "Spin–orbit coupling on its heavy atoms can change the masses markedly.", "Coordinates of k are in the reciprocal axes of the conventional cell."], "caution": "Some of these results are doubtful; see the notes after them.", "values": {"electron_mass_mₑ": 0.25, "electron_masses_by_direction_mₑ": {"at 7° from [10−1]": 0.23, "along b": 0.25, "at 23° from the normal to the bc plane": 0.26}, "electron_density_of_states_mass_mₑ": 0.24, "effective_density_of_conduction_states_at_300_K_per_cm3": 2.9e+18, "conduction_bottom_at": "Γ", "distance_to_the_next_conduction_band_eV": 1.96, "hole_mass_mₑ": 3.4, "hole_masses_by_direction_mₑ": {"at 21° from [101]": 1.9, "along b": 4.7, "at 9° from [10−1]": 6.8}, "hole_density_of_states_mass_mₑ": 3.3, "effective_density_of_valence_states_at_300_K_per_cm3": 1.5e+20, "valence_top_at": "zone-boundary point k = (0.5, 0.5, −0.5)", "distance_to_the_next_valence_band_eV": 0.11}, "structure": {"cell": {"a": 5.778, "b": 3.385, "c": 10.013, "beta": 90.55}, "sites": [["Ca", "2m", 0.0643, 0, 0.6817], ["Pb", "1b", 0, 0.5, 0], ["Pb", "1h", 0.5, 0.5, 0.5], ["Hg", "2m", 0.437, 0, 0.1775], ["O", "2m", 0.2291, 0, 0.9465], ["O", "2m", 0.2553, 0, 0.4617], ["O", "2n", 0.1431, 0.5, 0.1981], ["O", "2n", 0.3521, 0.5, 0.6963]], "relaxed_in": "r²SCAN", "starting_structure": "a calculated one, made by putting other elements into a structure from the Materials Project or the Crystallography Open Database and relaxing it with the learned potential PET-OMat"}, "ground_state": {"method": "r²SCAN", "program": "dft", "energy_above_hull_meV_per_atom": 37, "magnetic_order": "none"}, "notes_on_the_results": {"notes": ["The gap of these bands, 0.66 eV, is well under HSE06's with spin–orbit coupling, 1.38, so a light band's mass is probably too light.", "The remaining notes are on the crystal's structure and ground state.", "At its size, the gap in r²SCAN is typically 20 to 40% too narrow, by our tests, and can be under half the real one."], "on_the_method": {"known_error": "We have no test on bands as narrow as its holes', whose masses depend strongly on the functional, and whose real carriers often hop as small polarons."}}, "run_times": {"this_property": ["r²SCAN single point with band energies, 6 runs (14 atoms, 135 k-points): from 5 s (bands at 77 k-points) to 19 s (bands at 320 k-points) on 16 vCPUs, summing to 66 s.", "BoltzTraP2, band interpolation and Boltzmann transport (14 atoms, 5 bands, 609 irreducible k-points): 23 s on 4 vCPUs (AMD EPYC).", "Together these used 19 vCPU-minutes."]}}